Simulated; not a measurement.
{"formula": "C12H10Br2CdN4S4", "space_group": "P2_12_12", "property": "electric field gradients and quadrupole couplings", "method": {"name": "r²SCAN+rVV10", "program": "dft", "known_error": "In our tests on 74 crystals, 83 quadrupole couplings of various elements lay typically 10% from the measured ones, and within 25% four times in five, though small ones can be far off."}, "notes": ["The gradients are for atoms at rest. Vzz is the tensor's principal value of largest size. A coupling is the size of eQVzz/h, for the isotope's tabulated quadrupole moment Q (Stone, IAEA, INDC(NDS)-0833, 2021). A site's number counts its element's sites in the structure's order.", "Our tests had no ²H, and no ¹⁴N in a molecule. Where water or a CH₃, NH₃ or NH₄ group turns, a measured coupling is an average, and can be far smaller.", "The remaining notes are on the crystal's structure and ground state.", "In a crystal of molecules, the gap in r²SCAN+rVV10 was typically 35 to 45% narrower than by G₀W₀ in our tests."], "caution": "Some of these results are doubtful; see the notes after them.", "structure": {"cell": {"a": 10.907, "b": 16.499, "c": 4.932}, "sites": [["Cd", "2a", 0, 0, 0.2405], ["C", "4c", 0.0122, 0.3837, 0.2936], ["C", "4c", 0.0526, 0.2555, 0.5], ["C", "4c", 0.0829, 0.313, 0.3103], ["C", "4c", 0.0902, 0.6072, 0.4602], ["C", "4c", 0.1159, 0.6672, 0.6456], ["C", "4c", 0.1766, 0.8508, 0.2633], ["N", "4c", 0.0437, 0.7327, 0.6647], ["N", "4c", 0.182, 0.7981, 0.1044], ["H", "4c", 0.0675, 0.7751, 0.8092], ["H", "4c", 0.1025, 0.1994, 0.528], ["H", "4c", 0.1492, 0.5544, 0.4496], ["H", "4c", 0.161, 0.3031, 0.1779], ["H", "4c", 0.1921, 0.6639, 0.7867], ["S", "4c", 0.0652, 0.4559, 0.0585], ["S", "4c", 0.1677, 0.9224, 0.4954], ["Br", "4c", 0.1285, 0.0989, 0.945]], "relaxed_in": "r²SCAN+rVV10", "starting_structure": "a measured one from the Crystallography Open Database"}, "values": {"sites": {"Cd": {"Vzz_1e21_V_per_m2": -3.89, "asymmetry": 0.86}, "C1": {"Vzz_1e21_V_per_m2": -3.03, "asymmetry": 0.85}, "C2": {"Vzz_1e21_V_per_m2": -3.5, "asymmetry": 0.77}, "C3": {"Vzz_1e21_V_per_m2": 2.75, "asymmetry": 0.5}, "C4": {"Vzz_1e21_V_per_m2": 2.58, "asymmetry": 0.43}, "C5": {"Vzz_1e21_V_per_m2": -3.53, "asymmetry": 0.82}, "C6": {"Vzz_1e21_V_per_m2": -3.17, "asymmetry": 0.08}, "N1": {"Vzz_1e21_V_per_m2": 2.02, "asymmetry": 0.46, "isotope": "14N", "quadrupole_coupling_size_MHz": 0.999, "highest_NQR_line_MHz": 0.865}, "N2": {"Vzz_1e21_V_per_m2": -5.31, "asymmetry": 0.25, "isotope": "14N", "quadrupole_coupling_size_MHz": 2.63, "highest_NQR_line_MHz": 2.13}, "H1": {"Vzz_1e21_V_per_m2": 2.81, "asymmetry": 0.11, "isotope": "2H", "quadrupole_coupling_size_MHz": 0.194, "highest_NQR_line_MHz": 0.151}, "H2": {"Vzz_1e21_V_per_m2": 2.75, "asymmetry": 0.08, "isotope": "2H", "quadrupole_coupling_size_MHz": 0.19, "highest_NQR_line_MHz": 0.146}, "H3": {"Vzz_1e21_V_per_m2": 2.77, "asymmetry": 0.07, "isotope": "2H", "quadrupole_coupling_size_MHz": 0.191, "highest_NQR_line_MHz": 0.147}, "H4": {"Vzz_1e21_V_per_m2": 2.61, "asymmetry": 0.09, "isotope": "2H", "quadrupole_coupling_size_MHz": 0.18, "highest_NQR_line_MHz": 0.139}, "H5": {"Vzz_1e21_V_per_m2": 2.61, "asymmetry": 0.05, "isotope": "2H", "quadrupole_coupling_size_MHz": 0.18, "highest_NQR_line_MHz": 0.138}, "S1": {"Vzz_1e21_V_per_m2": -24.4, "asymmetry": 0.81, "isotope": "33S", "quadrupole_coupling_size_MHz": 41.0, "highest_NQR_line_MHz": 22.6}, "S2": {"Vzz_1e21_V_per_m2": 20.9, "asymmetry": 0.5, "isotope": "33S", "quadrupole_coupling_size_MHz": 35.1, "highest_NQR_line_MHz": 18.3}, "Br": {"Vzz_1e21_V_per_m2": 21.3, "asymmetry": 0.14, "Vzz_axis": "towards a neighbouring Cd", "isotope": "79Br", "quadrupole_coupling_size_MHz": 159, "highest_NQR_line_MHz": 79.9}}}, "ground_state": {"method": "r²SCAN+rVV10", "program": "dft", "energy_above_hull_meV_per_atom": 238, "magnetic_order": "none"}, "notes_on_the_results": {"notes": ["Among the atoms of Br, Vzz lies along 4 different directions.", "By Löwdin's projections, Br's p orbital along the axis of Vzz holds 1.80 electrons, and the two across it 1.95 each on average. These counts move charge from anions to cations, so they compare only between sites with like neighbours, and to about 0.03 electron. In our tests an imbalance of under 0.2 electron followed the gradient poorly.", "Where the asymmetry is near 1, Vzz's sign and axis say little."]}, "run_times": {"this_property": ["r²SCAN+rVV10 single point with electric field gradients (66 atoms, 48 k-points): 54 s on 16 vCPUs (Intel Xeon).", "r²SCAN+rVV10 single point (66 atoms, 48 k-points): 41 s on 16 vCPUs (AMD EPYC).", "Together these used 25 vCPU-minutes."]}}